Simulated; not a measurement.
{"formula": "BaSe", "space_group": "Pm-3m", "property": "orbital make-up of the electronic states", "method": {"name": "r²SCAN+rVV10, with Löwdin's projections of the states", "program": "our DFT code", "known_error": "In our tests on 61 crystals, our DFT code and VASP agreed within 0.05 eV on a centre and 1 point on a share nine times in ten, but another choice of orbitals often changes a share by 10 to 60% of itself, and typically moves a centre by 0.1 eV, or by 0.3 for an early metal's d and 0.7 for a metal's p."}, "notes": ["Our DFT code projects the states on free atoms' orbitals, made orthogonal by Löwdin's method, and our own script averages over energy, so counts and shares are approximate.", "A shell's centre is the mean energy of the middle 80% of its filled states, over all its element's atoms, and its marks are the means around their 10% and 90% points. Its count includes its share of the bonds, so a formally empty shell has one too.", "Energies are from the valence-band top, and states are counted down to −17 eV. A shell may have gaps between its marks, so its centre is a mean and needn't be a level. Weight in a distant band can pull a mark far out, and the centre too.", "The shares of the highest filled and the lowest empty state are means over any states that are degenerate with them. Those within 0.3 eV can differ, since a flatter band nearby can outweigh that state.", "The rest of the states lies in shells that aren't named, such as most elements' outer s, or in no orbital, as between the atoms. Most metals' empty p shells aren't projected on, so their neighbours' counts and shares take in part of that weight.", "The empty d shell of Ba is projected on for the shares, and not for the counts.", "The d shell of Ba is wide enough to take in part of the neighbours' states, so its weight in the filled states can be too high.", "These states are calculated without spin–orbit coupling, which would split Ba 5p and Se 4p.", "The remaining notes are on the crystal's structure and ground state.", "A real form can lie above another if it is made at high pressure or temperature. DFT can also misrank two forms, as r²SCAN puts rutile above anatase, and hcp Co above bcc.", "The gap in r²SCAN+rVV10 is typically 20 to 30% too narrow, by our tests."], "structure": {"cell": {"a": 3.953}, "sites": [["Ba", "1a", 0, 0, 0], ["Se", "1b", 0.5, 0.5, 0.5]], "relaxed_in": "r²SCAN+rVV10", "starting_structure": "a calculated one from the Materials Project"}, "values": {"filled_shells": {"Ba 5p": {"electrons_per_atom": 6.0, "centre_eV": -12.93, "lower_mark_eV": -13.5, "upper_mark_eV": -12.1}, "Se 4p": {"electrons_per_atom": 5.4, "centre_eV": -1.45, "lower_mark_eV": -2.5, "upper_mark_eV": -0.5}}, "shares_within_0.3_eV_of_the_valence_band_top_percent": {"Se 4p": 92, "Ba 5d": 6, "the rest": 2}, "shares_within_0.3_eV_of_the_conduction_band_bottom_percent": {"Ba 5d": 96, "Se 4p": 2, "the rest": 2}, "shares_of_the_highest_filled_state_percent": {"Se 4p": 98, "the rest": 2}, "shares_of_the_lowest_empty_state_percent": {"Ba 5d": 99, "the rest": 1}}, "ground_state": {"method": "r²SCAN+rVV10", "program": "our DFT code", "energy_above_hull_meV_per_atom": 154, "magnetic_order": "none"}, "notes_on_the_results": {"notes": ["The highest energy at which Ba 5p holds most of the states is −12.43 eV, and the next band begins 0.50 eV above that.", "The remaining notes are on the crystal's structure and ground state.", "The crystal lies 154 meV per atom above another structure of this formula, a measured one (COD 9008601) in space group Fm-3m."]}, "run_times": {"this_property": ["Our DFT code, r²SCAN+rVV10 single point with density of states, 2 runs (2 atoms, 7×7×7 k-mesh, 14×14×14 k-mesh for the density of states): 5 s each on 4 vCPUs (AMD EPYC).", "Of these, the runs added for the analysis of the shells (methods run: r²SCAN+rVV10) used 20 vCPU-seconds.", "Of these, the runs added for the analysis of the band edges (methods run: r²SCAN+rVV10) used 20 vCPU-seconds.", "A calculation may also rest on runs that weren't added for it."]}}